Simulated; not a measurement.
{"subject": "GaAs with Hg on 6.25% of the Ga sites (1.4×10²¹ cm⁻³)", "series": ["Dopants on 6.25% of the Ga sites of GaAs (1.4×10²¹ cm⁻³)", "Hg on Ga in GaAs"], "host": {"name": "GaAs", "space_group": "F-43m", "conventional_vectors_ang": {"a": [5.668, 0.0, 0.0], "b": [0.0, 5.668, 0.0], "c": [0.0, 0.0, 5.668]}, "about": "Its lattice was relaxed beforehand in our DFT code, with r²SCAN.", "conduction_edge_at": "Γ", "valence_edge_at": "Γ"}, "cell": {"about": "One neutral dopant in a periodic cell with the undoped lattice, so the dopants form an ordered array, all of them substitutional, with no pairs, clusters or compensating defects. It doesn't show whether so much can be dissolved, or how much of it would be active in a real sample. In particular, one neutral dopant can't form a negative DX centre by taking another's electron.", "formula": "Ga15As16Hg", "nearest_dopants_apart_ang": 9.8, "vectors_ang": [[-5.668, 5.668, 5.668], [5.668, -5.668, 5.668], [5.668, 5.668, -5.668]]}, "structure": {"method": "r²SCAN in VASP 6.6.1 (our patched build), on a k-mesh of 3×3×3, through Γ, with our own optimiser. PBEsol first relaxed 6 starts with no symmetry in a cell of 64 atoms: the dopant on its site, with its neighbours moved out or in, with a bond broken in either of two ways, and shaken. r²SCAN then relaxed the lowest few there, each with the symmetry that it nearly had, and the best once more with no symmetry and a bond stretched. The lowest, and up to three others that might be lower at this concentration, were then relaxed in this cell. A form with less symmetry is taken only if it's lower by about 0.03 eV. In r²SCAN, a dopant whose valence differs from the replaced atom's began with a moment, and unless one is given lost it, or was lower without it. A hybrid's own relaxation, which wasn't run, might trap a carrier that this leaves free.", "site": "Ga site, beside 4 As", "point_group": "-43m", "keeps_the_site's_symmetry": true, "dopant's_move_ang": 0.0, "bonds_ang": ["As 2.580", "As 2.580", "As 2.580", "As 2.580"], "the_replaced_atom's_bonds_ang": ["As 2.454", "As 2.454", "As 2.454", "As 2.454"], "atoms_near_the_dopant_ang": ["Hg 0.000 0.000 0.000", "As 1.490 -1.490 -1.490", "As -1.490 1.490 -1.490", "As -1.490 -1.490 1.490", "As 1.490 1.490 1.490", "Ga -0.018 -2.852 2.852", "Ga -0.018 2.852 -2.852", "Ga -2.852 -0.018 2.852", "Ga 2.852 2.852 0.018", "Ga 2.852 0.018 2.852", "Ga -2.852 2.852 -0.018", "Ga 0.018 2.852 2.852", "Ga 0.019 -2.852 -2.852", "Ga 2.852 -0.018 -2.852", "Ga 2.852 -2.852 -0.018", "Ga -2.852 0.019 -2.852", "Ga -2.852 -2.852 0.019"]}, "lattice_strain": {"method": "r²SCAN in VASP 6.6.1 (our patched build): the doped cell's stress, less the undoped cell's and corrected for the plane waves' cutoff and the forces left on its atoms, over the host's stiffness. This is the strain that would free the cell, to first order, averaged over the dopant's orientations. It includes the free carriers' own effect. The bands below are at the undoped lattice, and the gap's further change is the undoped host's under this strain, in r²SCAN.", "known_error": "Against measured lattices, for 17 dopants in Si, Ge, diamond, GaAs, GaSb and two oxides, the median error in the strain over the dopants' density was 0.25 Å³, or 9%, with every sign right, which passed our check. In those oxides, Nb's in SrTiO₃ was 1% too large, and Sn's in In₂O₃ 37% too small. It has no layered host.", "mean_linear_strain_percent": 0.432, "linear_strain_over_the_dopants'_density_ang3": 3.15, "gap's_further_change_eV": -0.104}, "bands": {"method": "Each method is a self-consistent run in VASP 6.6.1 (our patched build) on the structure above, with a Gaussian smearing of 0.08 eV and no spin–orbit coupling. Our own script unfolds its orbitals by projecting them on the host's Bloch states. A doped cell's band edge is where most of the weight of the host's edge state has gone, so the dopant's own states may lie in the gap beyond it. Where the dopant splits degenerate states, an edge or valley is the mean of those that fold onto one k-point of the cell. Changes are from the same cell with no dopant, and an edge's own shift is against the mean potential at the cores of the host's atoms beyond the dopant's neighbours. A share on an atom is that of the weight within all the atoms' spheres. Carriers count as free where over half of their orbital (or 35%, if that gives a whole number of them) lies on the host's few states nearest the edge, or nearly all on its nearest dozen, and the edge itself holds some. Two filled orbitals that share one such state evenly count as one. The plane waves reach 430 eV, with the PAW files As_GW, Ga_d_GW and Hg. The undoped host's Fermi surface for that many carriers comes from fine k-meshes of its primitive cell, in the same method, at 0 K, and gives the rigid bands' values. The unfolded band's shift and slope at 4 pairs of k-points then give the values with the dopant, and those with the same carriers in a uniform background in its place. Those points lie away from the array's Bragg planes, on HSE06's surface for the nearest of 0.5, 1, 2 or 3 carriers in the cell. An ordered array also slows an orbital just by mixing in the host's states that it folds nearby, as a random alloy wouldn't. So the slope is divided by that which the same mixture of up to 14 of the nearest would have in the rigid bands. The Fermi level and the edges keep the array's repulsion between those states, except among nearly level ones, whose mean is taken. The optical mass is ne²/ε₀ωp², with ωp unscreened, so a measured plasma edge lies lower by about √ε∞. It has no enhancement by phonons. None of these functionals has the carriers' dynamical screening, which narrows a real doped crystal's gap, and only the hybrid has part of their exchange. The absorption edge is the lowest vertical transition that the carriers don't block, whether or not it's allowed, with no excitons or band tails. The band that holds no carriers is taken to shift as its edge does. The array folds host states near the valence edge onto each other, and the dopant's self-consistent potential mixes them. The scattering potential is the root-mean-square matrix element between those that first become nearly level, about 0.29 eV from the edge and 0.78 Å⁻¹ apart, times the cell's volume. Where a second band is nearly level at the same wavevector, the mean includes the element with it too, which may be zero by symmetry. In the Born approximation the rate of scattering between them goes as its square. It isn't a mobility, and says nothing of scattering between other states. It's left out where the dopant mixes them strongly with further levels.", "known_error": "The masses missed our check against measured plasma energies: for 10 pairs of host and dopant, HSE06's median error was 32%, and the meta-GGAs' 19 to 34%. In HSE06, Mo in In₂O₃ got no mass, and counts as a miss. P in Ge was within 1%, Sn in In₂O₃ about 10% too light, C in GaAs 45% too heavy, and Nb in SrTiO₃ 65% too light. Two labs' masses for Al in ZnO themselves differ by a factor of 1.8. The rise of the absorption edge, or of the Fermi level over the valence edge, missed our check: for 10 donors in oxides and GaN, HSE06's was always above the measured one, by a median of 0.24 eV, or 82%, and the meta-GGAs' by 0.23 to 0.29 eV. It had the right order in 39 of the 41 pairs of one lab's samples that differ by over 0.05 eV. The gap's narrowing by carriers missed our check: for Si in β-Ga₂O₃ and Zn in GaAs, HSE06 gave only about 12% of that inferred from measurements, and the meta-GGAs about 5%. In our tests on F in ZnO and Al in Si, a cutoff of 620 eV with finer grids moved the meta-GGAs' change of gap, Fermi level and mass by at most 1%. For Al in 54 atoms of Si, a finer k-mesh moved HSE06's by 3%, 1% and under 1%. The array's shape matters. For 147 dopants in two shapes of cell, scaled to one concentration, r²SCAN's change of gap differed by a median of 0.012 eV (28% of it), and for one in ten by over 0.04 eV, or more than its own size. Between two shapes of cell, for 120 donors and acceptors in r²SCAN, the dopant's effect on the Fermi level differed by a median of 0.006 eV (2% of its depth), and for one in ten by over 0.04 eV (9%). Its effect on the mass differed by under 4% of the mass for nine in ten. ", "HSE06, a screened hybrid": {"k_mesh": "2×2×2, shifted off Γ", "spin": "It was run without spin.", "outcome": "Each dopant gives 1 free hole to the host's valence band, or 1.4×10²¹ cm⁻³.", "undoped_gap_eV": 1.3, "gap_change_eV": -0.155, "conduction_edge": {"shift_eV": 0.075, "weight_kept_percent": 97, "on_the_dopant_percent": 1.6}, "valence_edge": {"shift_eV": 0.23, "weight_kept_percent": 89, "on_the_dopant_percent": 5.7, "split_between": [{"shift_eV": -0.847, "weight_percent": 8}, {"shift_eV": 0.23, "weight_percent": 89}]}, "next_valleys": [{"band": "conduction", "at": "L", "from_the_edge_when_undoped_eV": 0.414, "change_eV": 0.022}], "free_holes": {"with_the_dopant": {"fermi_level_below_the_valence_edge_eV": 0.31, "fermi_level_below_the_conduction_edge_eV": 1.456, "absorption_edge's_rise_eV": 0.432, "optical_mass_in_electron_masses": 0.431, "unscreened_plasma_energy_eV": 2.1}, "undoped_in_a_uniform_background": {"gap_change_eV": -0.024, "fermi_level_below_the_valence_edge_eV": 0.358, "absorption_edge's_rise_eV": 0.61, "optical_mass_in_electron_masses": 0.424, "unscreened_plasma_energy_eV": 2.11}, "undoped_with_rigid_bands": {"fermi_level_below_the_valence_edge_eV": 0.354, "absorption_edge's_rise_eV": 0.63, "optical_mass_in_electron_masses": 0.423, "unscreened_plasma_energy_eV": 2.11, "states_at_the_fermi_level_per_eV_cm3": 6.2e+21}}, "band_at_the_fermi_surface": {"slope_over_the_undoped_band's": 0.98, "at_each_pair_of_k_points": [0.97, 1.0, 0.98, 0.98], "with_only_the_seven_nearest_put_down_to_the_array": 0.97, "with_the_array's_own_slowing": 0.88, "weight_kept_percent": 71, "on_the_dopant_percent": 7.4, "mostly_in_its_shell": "p", "on_the_replaced_atom_when_undoped_percent": 1.8}, "scattering_potential_for_holes_eV_ang3": 120.0}, "r²SCAN, a meta-GGA": {"k_mesh": "6×6×6, shifted off Γ", "spin": "It was started with a moment, and lost it.", "outcome": "Each dopant gives 1 free hole to the host's valence band, or 1.4×10²¹ cm⁻³.", "gap_change_eV": -0.138, "conduction_edge": {"shift_eV": 0.089, "weight_kept_percent": 97, "on_the_dopant_percent": 1.6}, "valence_edge": {"shift_eV": 0.228, "weight_kept_percent": 87, "on_the_dopant_percent": 6.3, "split_between": [{"shift_eV": -0.787, "weight_percent": 10}, {"shift_eV": 0.228, "weight_percent": 87}]}, "next_valleys": [{"band": "conduction", "at": "L", "from_the_edge_when_undoped_eV": 0.411, "change_eV": 0.021}], "free_holes": {"with_the_dopant": {"fermi_level_below_the_valence_edge_eV": 0.301, "fermi_level_below_the_conduction_edge_eV": 1.087, "absorption_edge's_rise_eV": 0.441, "optical_mass_in_electron_masses": 0.446, "unscreened_plasma_energy_eV": 2.06}, "undoped_in_a_uniform_background": {"gap_change_eV": 0.012, "fermi_level_below_the_valence_edge_eV": 0.346, "absorption_edge's_rise_eV": 0.636, "optical_mass_in_electron_masses": 0.434, "unscreened_plasma_energy_eV": 2.09}, "undoped_with_rigid_bands": {"fermi_level_below_the_valence_edge_eV": 0.348, "absorption_edge's_rise_eV": 0.627, "optical_mass_in_electron_masses": 0.43, "unscreened_plasma_energy_eV": 2.1, "states_at_the_fermi_level_per_eV_cm3": 6.4e+21}, "rigid_bands'_change_with_spin_orbit_coupling": {"fermi_level's_depth_eV": 0.102, "optical_mass_percent": 17}}, "band_at_the_fermi_surface": {"slope_over_the_undoped_band's": 0.97, "at_each_pair_of_k_points": [0.96, 0.98, 0.96, 0.96], "with_only_the_seven_nearest_put_down_to_the_array": 0.95, "with_the_array's_own_slowing": 0.86, "weight_kept_percent": 69, "on_the_dopant_percent": 8.2, "mostly_in_its_shell": "p", "on_the_replaced_atom_when_undoped_percent": 1.8}, "scattering_potential_for_holes_eV_ang3": 120.0, "notes": ["The mass with the dopant is rough, and may change much with the cell, since the band keeps only 69% of its weight at the sampled k-points."]}, "TASK, a meta-GGA made for band gaps": {"k_mesh": "6×6×6, shifted off Γ", "spin": "It was started with a moment, and lost it.", "outcome": "Each dopant gives 1 free hole to the host's valence band, or 1.4×10²¹ cm⁻³.", "gap_change_eV": -0.16, "conduction_edge": {"shift_eV": 0.102, "weight_kept_percent": 97, "on_the_dopant_percent": 1.6}, "valence_edge": {"shift_eV": 0.262, "weight_kept_percent": 87, "on_the_dopant_percent": 6.6, "split_between": [{"shift_eV": -0.817, "weight_percent": 10}, {"shift_eV": 0.262, "weight_percent": 87}]}, "next_valleys": [{"band": "conduction", "at": "L", "from_the_edge_when_undoped_eV": 0.34, "change_eV": 0.017}], "free_holes": {"with_the_dopant": {"fermi_level_below_the_valence_edge_eV": 0.309, "fermi_level_below_the_conduction_edge_eV": 1.686, "absorption_edge's_rise_eV": 0.411, "optical_mass_in_electron_masses": 0.437, "unscreened_plasma_energy_eV": 2.08}, "undoped_in_a_uniform_background": {"gap_change_eV": 0.013, "fermi_level_below_the_valence_edge_eV": 0.362, "absorption_edge's_rise_eV": 0.637, "optical_mass_in_electron_masses": 0.424, "unscreened_plasma_energy_eV": 2.11}, "undoped_with_rigid_bands": {"fermi_level_below_the_valence_edge_eV": 0.364, "absorption_edge's_rise_eV": 0.627, "optical_mass_in_electron_masses": 0.421, "unscreened_plasma_energy_eV": 2.12, "states_at_the_fermi_level_per_eV_cm3": 6.1e+21}}, "band_at_the_fermi_surface": {"slope_over_the_undoped_band's": 0.96, "at_each_pair_of_k_points": [0.96, 0.98, 0.96, 0.96], "with_only_the_seven_nearest_put_down_to_the_array": 0.95, "with_the_array's_own_slowing": 0.86, "weight_kept_percent": 68, "on_the_dopant_percent": 8.7, "mostly_in_its_shell": "d", "on_the_replaced_atom_when_undoped_percent": 1.7}, "scattering_potential_for_holes_eV_ang3": 130.0, "notes": ["The mass with the dopant is rough, and may change much with the cell, since the band keeps only 68% of its weight at the sampled k-points."]}, "LAK, a meta-GGA made for gaps and bonding": {"k_mesh": "6×6×6, shifted off Γ", "spin": "It was started with a moment, and lost it.", "outcome": "Each dopant gives 1 free hole to the host's valence band, or 1.4×10²¹ cm⁻³.", "gap_change_eV": -0.185, "conduction_edge": {"shift_eV": 0.077, "weight_kept_percent": 97, "on_the_dopant_percent": 1.5}, "valence_edge": {"shift_eV": 0.262, "weight_kept_percent": 85, "on_the_dopant_percent": 7.2, "split_between": [{"shift_eV": -0.749, "weight_percent": 12}, {"shift_eV": 0.262, "weight_percent": 85}]}, "next_valleys": [{"band": "conduction", "at": "L", "from_the_edge_when_undoped_eV": 0.276, "change_eV": 0.027}], "free_holes": {"with_the_dopant": {"fermi_level_below_the_valence_edge_eV": 0.289, "fermi_level_below_the_conduction_edge_eV": 1.509, "absorption_edge's_rise_eV": 0.362, "optical_mass_in_electron_masses": 0.465, "unscreened_plasma_energy_eV": 2.02}, "undoped_in_a_uniform_background": {"gap_change_eV": 0.001, "fermi_level_below_the_valence_edge_eV": 0.34, "absorption_edge's_rise_eV": 0.599, "optical_mass_in_electron_masses": 0.451, "unscreened_plasma_energy_eV": 2.05}, "undoped_with_rigid_bands": {"fermi_level_below_the_valence_edge_eV": 0.342, "absorption_edge's_rise_eV": 0.6, "optical_mass_in_electron_masses": 0.448, "unscreened_plasma_energy_eV": 2.06, "states_at_the_fermi_level_per_eV_cm3": 6.5e+21}}, "band_at_the_fermi_surface": {"slope_over_the_undoped_band's": 0.96, "at_each_pair_of_k_points": [0.96, 0.98, 0.96, 0.96], "with_only_the_seven_nearest_put_down_to_the_array": 0.94, "with_the_array's_own_slowing": 0.84, "weight_kept_percent": 66, "on_the_dopant_percent": 9.2, "mostly_in_its_shell": "p", "on_the_replaced_atom_when_undoped_percent": 1.8}, "scattering_potential_for_holes_eV_ang3": 130.0, "notes": ["The mass with the dopant is rough, and may change much with the cell, since the band keeps only 66% of its weight at the sampled k-points."]}, "agreement": "The methods agree on the number of free carriers. At the undoped lattice the gap narrows in HSE06, r²SCAN, TASK and LAK. Against the rigid bands', the optical mass changes by no more than 8% in HSE06, r²SCAN, TASK and LAK."}, "run_times": ["PBEsol relaxation of a doped cell in VASP, 6 runs (64 atoms): 189 to 481 s each on 8 vCPUs (AMD EPYC, Intel Xeon).", "r²SCAN relaxation of a doped cell in VASP, 2 runs (64 atoms): 854 to 4,960 s each on 32 vCPUs (AMD EPYC).", "r²SCAN relaxation of a doped cell in VASP (32 atoms): 719 s on 8 vCPUs (Intel Xeon).", "r²SCAN bands of the doped cell in VASP (32 atoms): 675 s on 16 vCPUs (Intel Xeon).", "r²SCAN relaxation of a doped cell in VASP (32 atoms): 367 s on 16 vCPUs (Intel Xeon).", "r²SCAN stress of the doped cell in VASP (32 atoms): 1,580 s on 16 vCPUs (Intel Xeon).", "r²SCAN stress of the undoped cell in VASP (32 atoms): 564 s on 16 vCPUs (Intel Xeon).", "r²SCAN bands of the doped cell in VASP (32 atoms): 801 s on 32 vCPUs (Intel Xeon).", "r²SCAN bands of the undoped cell in VASP (32 atoms): 640 s on 16 vCPUs (AMD EPYC).", "r²SCAN bands of the undoped cell with carriers in a uniform background in VASP (32 atoms): 507 s on 16 vCPUs (Intel Xeon).", "TASK bands of the doped cell in VASP (32 atoms): 608 s on 32 vCPUs (Intel Xeon).", "TASK bands of the undoped cell in VASP (32 atoms): 875 s on 16 vCPUs (AMD EPYC).", "TASK bands of the undoped cell with carriers in a uniform background in VASP (32 atoms): 579 s on 16 vCPUs (AMD EPYC).", "LAK bands of the doped cell in VASP (32 atoms): 899 s on 32 vCPUs (Intel Xeon).", "LAK bands of the undoped cell in VASP (32 atoms): 730 s on 16 vCPUs (AMD EPYC).", "LAK bands of the undoped cell with carriers in a uniform background in VASP (32 atoms): 689 s on 16 vCPUs (AMD EPYC).", "HSE06 bands of the doped cell in VASP (32 atoms): 1,739 s on 32 vCPUs (Intel Xeon).", "HSE06 bands of the undoped cell in VASP (32 atoms): 1,250 s on 32 vCPUs (AMD EPYC).", "HSE06 bands of the undoped cell with carriers in a uniform background in VASP (32 atoms): 1,615 s on 32 vCPUs (AMD EPYC)."]}